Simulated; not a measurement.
{"material": "Au₃Zn on AlN(0001)", "family": "contacts to nitride semiconductors", "design": {"semiconductor": "AlN", "face": "(0001)", "contact": "Au3Zn"}, "name": "Au₃Zn on AlN(0001)", "semiconductor": "AlN", "semiconductor_face": "(0001)", "contact": "Au3Zn", "contact_structure": "relaxed from COD 1510522", "contact_space_group": "Cmce", "spin": "none, so any magnetic order is left out", "terminating_element": null, "segregated_element": null, "method": "Periodic cells of alternating semiconductor and contact, each with two interfaces and its own orientation of the contact, which takes the strain. The learned potential PET-MAD chose each cell's endings and arrangement. Our DFT code then relaxed all but the semiconductor's middle in r²SCAN (PAW, 480 eV). A barrier joins r²SCAN's Fermi level to the bulk's HSE06 band edges through the electrostatic potential in that middle, with spin–orbit coupling in the valence edge. It is the named face's, and the interface energy is the mean of that face's and the opposite one's. The interface energy is against the bulk semiconductor and the strained contact, whose strain energy is the learned potential's, at the chemical potentials given, which are in the middle of any range that is left free, and against the pure element for any added atoms. That with no reservoir has each cell at the potentials that favour it least, of those that the two crystals allow. A relaxation has settled once its forces are under 0.12 eV/Å and the next step promises under 0.03 eV, or once they are under 0.35 eV/Å and two steps have gained under 0.03 eV.", "check_against_measurements": {"summary": "This method failed its comparison with measurements on such contacts. Against published electron barriers of 13 contacts on GaN and AlN, it was 1.16 eV off (root mean square), though studies of n-type and p-type layers differ by more than that among themselves. Within one study, the difference between two contacts was 1.00 eV off, which is worse than the 0.42 eV of predicting none. AlGaN₂, BN, most compounds and interface energies are unchecked. That comparison came before the search was made to favour stoichiometric faces, and a rerun of most of its cases was still worse than predicting none. The calculated gaps of GaN and AlN are 3.15 and 5.61 eV, against a measured 3.43 (Liu et al., MRS Proceedings) and 6.02 (Physical Review B 82, 075208, 2010). So these values are this method's, and aren't known to be a real contact's.", "properties": {}}, "notes": ["on this polar face the barrier is rough, as the potential's slope in the semiconductor's middle is followed in a straight line to the face", "every interface is clean and at 0 K; the search lets the outer 3 to 4 Å of each crystal mix, which for a reactive metal can take up most or all of the contact, as that may be only 11 Å thick", "the search is short and can miss the lowest arrangement, and the barriers have no image lowering or band bending", "the k-mesh is shifted to leave out the zone's centre, so states at a band's very edge aren't sampled; a negative barrier means that the Fermi level lies in the band, and its size is rough", "VASP supplied the band edges' small steps from the k-mesh to the true extrema, and the spin–orbit shift", "in choosing the cells, any more or less N than a stoichiometric face has was priced at whichever end of the semiconductor's range of chemical potentials favours it least", "the search could add or remove outer atoms, so the element that meets the contact needn't be the one that usually ends this face"], "electron_barrier_eV": 2.28, "hole_barrier_eV": 3.33, "hse06_band_gap_eV": 5.61, "interface_energy_J_per_m2": 1.51, "interface_energy_with_no_reservoir_J_per_m2": 1.64, "values_are": "means over the cells", "cells_without_a_result": 0, "barrier_standard_error_eV": 0.16, "barrier_standard_error_is": "from the 0.27 eV by which such a contact's cells usually scatter", "chemical_potentials_against_the_elements_eV": {"Al": -1.63, "N": -1.63, "Au": -0.1, "Zn": -0.31}, "cells": [{"contact_face": "(310)", "contact_strains_percent": [4.5, -4.8], "area_angstrom2": 66.8, "formula": "Al72Au35N72Zn14", "electron_barrier_eV": 2.14, "hole_barrier_eV": 3.46, "interface_energy_J_per_m2": 1.54, "rough_electron_barrier_at_the_opposite_face_eV": 3.48, "k_mesh": [6, 2, 1], "largest_force_eV_per_angstrom": 0.095, "relaxation_settled": true, "thickest_mixed_layer_angstrom": 0.0, "contact_atoms": 49, "contact_atoms_over_3.6_angstrom_from_the_semiconductors": 31, "structure_from_the_learned_potential": {"lattice_angstrom": [[0.0, 5.38, 0.0], [-12.424, 0.0, 0.0], [1.752, 3.338, 35.602]], "species": ["Au", "Au", "Zn", "Au", "Au", "Au", "Au", "Au", "Au", "Au", "Zn", "Zn", "Zn", "Zn", "Zn", "N", "N", "N", "N", "N", "N", "N", "N", "Al", "Al", "Al", "Al", "Al", "Al", "Al", "Al", "N", "N", "N", "N", "N", "N", "N", "N", "Al", "Al", "Al", "Al", "Al", "Al", "Al", "Al", "N", "N", "N", "N", "N", "N", "N", "N", "Al", "Al", "Al", "Al", "Al", "Al", "Al", "Al", "N", "N", "N", "N", "N", "N", "N", "N", "Al", "Al", "Al", "Al", "Al", "Al", "Al", "Al", "N", "N", "N", "N", "N", "N", "N", "N", "Al", "Al", "Al", "Al", "Al", "Al", "Al", "Al", "N", "N", "N", "N", "N", "N", "N", "N", "Al", "Al", "Al", "Al", "Al", "Al", "Al", "Al", "N", "N", "N", "N", "N", "N", "N", "N", "Al", "Al", "Al", "Al", "Al", "Al", "Al", "Al", "N", "N", "N", "N", "N", "N", "N", "N", "Al", "Al", "Al", "Al", "Al", "Al", "Al", "Al", "N", "N", "N", "N", "N", "N", "N", "N", "Al", "Al", "Al", "Al", "Al", "Al", "Al", "Al", "Au", "Au", "Au", "Au", "Au", "Zn", "Au", "Au", "Au", "Zn", "Zn", "Au", "Au", "Au", "Au", "Zn", "Au", "Au", "Zn", "Au", "Au", "Au", "Au", "Zn", "Au", "Au", "Zn", "Au", "Au", "Au", "Au", "Zn", "Au", "Au"], "cartesian_positions_angstrom": [[-8.553, 2.951, -14.924], [-11.231, 1.973, -14.966], [-8.163, 0.22, -14.448], [-10.641, 4.756, -14.122], [-1.317, 0.957, -14.048], [-2.954, 3.527, -13.946], [-4.207, 1.0, -14.071], [-6.297, 5.243, -12.362], [-7.944, 2.638, -12.36], [-10.997, 2.583, -12.348], [-12.192, 0.089, -12.174], [-1.352, 2.656, -12.157], [-9.187, 0.103, -12.122], [-4.925, 2.821, -12.258], [-2.978, -0.048, -12.139], [-7.772, 2.68, -10.203], [-6.218, 5.38, -10.194], [-12.415, 5.371, -10.238], [-4.67, 2.697, -10.298], [-9.32, 5.374, -10.204], [-1.544, 2.69, -10.23], [-10.882, 2.676, -10.181], [-3.088, 0.001, -10.23], [-6.21, 1.795, -9.686], [-7.767, 4.475, -9.659], [-9.319, 1.786, -9.65], [-3.119, 1.806, -9.691], [-10.866, 4.472, -9.653], [-0.003, 1.781, -9.637], [-1.537, 4.479, -9.652], [-4.659, 4.48, -9.681], [-6.207, 1.796, -7.776], [-7.765, 4.478, -7.757], [-9.319, 1.789, -7.751], [-3.113, 1.798, -7.789], [-10.873, 4.48, -7.756], [-1.55, 4.481, -7.764], [-0.006, 1.785, -7.748], [-4.653, 4.481, -7.78], [-7.762, 2.686, -7.172], [-6.209, 0.001, -7.185], [-9.316, 5.375, -7.167], [-10.871, 2.686, -7.165], [-3.107, 0.004, -7.183], [-4.661, 2.692, -7.178], [-1.56, 2.687, -7.172], [-12.423, 5.374, -7.16], [-9.318, -0.004, -5.269], [-10.872, 2.687, -5.267], [-6.209, 5.379, -5.279], [-7.763, 2.687, -5.271], [-3.106, 5.381, -5.28], [-4.658, 2.69, -5.277], [-0.001, -0.002, -5.265], [-1.558, 2.689, -5.274], [-10.871, 4.48, -4.679], [-0.002, 1.793, -4.681], [-7.762, 4.482, -4.684], [-9.317, 1.79, -4.682], [-4.659, 4.483, -4.685], [-6.211, 1.791, -4.684], [-1.556, 4.482, -4.682], [-3.108, 1.792, -4.682], [-10.871, 4.483, -2.781], [0.0, 1.793, -2.781], [-7.765, 4.483, -2.781], [-9.318, 1.793, -2.781], [-4.659, 4.483, -2.781], [-6.212, 1.793, -2.781], [-1.553, 4.483, -2.781], [-3.106, 1.793, -2.781], [-9.318, 0.0, -2.193], [-10.871, 2.69, -2.193], [-6.212, 5.38, -2.193], [-7.765, 2.69, -2.193], [-3.106, 5.38, -2.193], [-4.659, 2.69, -2.193], [0.0, 0.0, -2.193], [-1.553, 2.69, -2.193], [-9.318, 0.0, -0.294], [-10.871, 2.69, -0.294], [-6.212, 5.38, -0.294], [-7.765, 2.69, -0.294], [-3.106, 5.38, -0.294], [-4.659, 2.69, -0.294], [0.0, 0.0, -0.294], [-1.553, 2.69, -0.294], [-10.871, 4.483, 0.294], [0.0, 1.793, 0.294], [-7.765, 4.483, 0.294], [-9.318, 1.793, 0.294], [-4.659, 4.483, 0.294], [-6.212, 1.793, 0.294], [-1.553, 4.483, 0.294], [-3.106, 1.793, 0.294], [-10.871, 4.483, 2.193], [0.0, 1.793, 2.193], [-7.765, 4.483, 2.193], [-9.318, 1.793, 2.193], [-4.659, 4.483, 2.193], [-6.212, 1.793, 2.193], [-1.553, 4.483, 2.193], [-3.106, 1.793, 2.193], [-9.318, 0.0, 2.781], [-10.871, 2.69, 2.781], [-6.212, 5.38, 2.781], [-7.765, 2.69, 2.781], [-3.106, 5.38, 2.781], [-4.659, 2.69, 2.781], [0.0, 0.0, 2.781], [-1.553, 2.69, 2.781], [-9.317, 0.001, 4.69], [-10.868, 2.692, 4.694], [-6.214, 5.38, 4.697], [-7.764, 2.69, 4.698], [-3.109, 5.381, 4.693], [-4.661, 2.69, 4.689], [0.003, -0.002, 4.689], [-1.553, 2.689, 4.689], [-10.867, 4.486, 5.262], [0.001, 1.793, 5.253], [-7.769, 4.484, 5.265], [-9.317, 1.79, 5.264], [-4.661, 4.48, 5.261], [-6.21, 1.795, 5.264], [-1.553, 4.484, 5.251], [-3.109, 1.797, 5.258], [-1.55, 4.484, 7.162], [-12.421, 1.794, 7.166], [-3.109, 1.799, 7.178], [-4.662, 4.475, 7.182], [-6.205, 1.798, 7.188], [-10.866, 4.489, 7.185], [-7.773, 4.488, 7.188], [-9.316, 1.786, 7.188], [-3.105, 0.0, 7.713], [-1.548, 2.692, 7.717], [-12.426, 0.002, 7.724], [-6.213, 5.381, 7.729], [-4.655, 2.689, 7.758], [-10.872, 2.692, 7.724], [-7.765, 2.692, 7.73], [-9.321, 5.38, 7.764], [-3.104, -0.002, 9.626], [-1.536, 2.693, 9.642], [-0.013, 0.001, 9.654], [-6.214, 5.379, 9.651], [-10.875, 2.694, 9.645], [-7.766, 2.692, 9.655], [-4.648, 2.685, 9.732], [-9.325, 5.382, 9.744], [-1.565, 4.482, 10.22], [-3.068, 1.776, 10.24], [-4.651, 4.506, 10.24], [0.004, 1.789, 10.23], [-6.226, 1.784, 10.248], [-10.904, 4.475, 10.268], [-7.748, 4.475, 10.254], [-9.326, 1.822, 10.247], [-2.248, 1.354, 12.641], [-2.061, 4.019, 12.725], [-4.608, 5.123, 12.709], [-11.837, 1.42, 12.743], [-11.666, 4.128, 12.696], [-4.462, 2.524, 13.406], [-7.191, 4.256, 12.758], [-6.792, 1.562, 12.742], [-9.346, 2.59, 12.712], [-9.469, 5.437, 13.394], [-0.873, 5.469, 14.735], [-0.412, 2.844, 15.045], [-3.56, 4.124, 15.349], [-2.925, 1.472, 15.564], [-5.746, 6.002, 15.295], [-6.0, 3.222, 15.78], [-8.292, 4.468, 15.603], [-8.379, 1.79, 15.51], [-10.545, 3.117, 16.346], [-10.881, 5.723, 15.676], [-1.406, 4.399, 17.161], [-0.097, 1.713, 17.556], [-3.868, 2.864, 17.968], [-4.316, 5.628, 17.493], [-6.593, 1.724, 17.992], [-6.716, 4.408, 18.151], [-9.019, 5.801, 17.972], [-9.109, 2.987, 18.616], [-11.378, 4.678, 18.547], [-11.294, 1.984, 20.081], [-2.236, 6.13, 19.116], [-1.22, 3.22, 19.477], [-4.576, 4.791, 19.925], [-4.097, 2.053, 20.863]]}, "structure_relaxed_in_r2scan": {"lattice_angstrom": [[0.0, 5.38, 0.0], [-12.424, 0.0, 0.0], [1.765, 3.422, 35.444]], "species": ["Au", "Au", "Zn", "Au", "Au", "Au", "Au", "Au", "Au", "Au", "Zn", "Zn", "Zn", "Zn", "Zn", "N", "N", "N", "N", "N", "N", "N", "N", "Al", "Al", "Al", "Al", "Al", "Al", "Al", "Al", "N", "N", "N", "N", "N", "N", "N", "N", "Al", "Al", "Al", "Al", "Al", "Al", "Al", "Al", "N", "N", "N", "N", "N", "N", "N", "N", "Al", "Al", "Al", "Al", "Al", "Al", "Al", "Al", "N", "N", "N", "N", "N", "N", "N", "N", "Al", "Al", "Al", "Al", "Al", "Al", "Al", "Al", "N", "N", "N", "N", "N", "N", "N", "N", "Al", "Al", "Al", "Al", "Al", "Al", "Al", "Al", "N", "N", "N", "N", "N", "N", "N", "N", "Al", "Al", "Al", "Al", "Al", "Al", "Al", "Al", "N", "N", "N", "N", "N", "N", "N", "N", "Al", "Al", "Al", "Al", "Al", "Al", "Al", "Al", "N", "N", "N", "N", "N", "N", "N", "N", "Al", "Al", "Al", "Al", "Al", "Al", "Al", "Al", "N", "N", "N", "N", "N", "N", "N", "N", "Al", "Al", "Al", "Al", "Al", "Al", "Al", "Al", "Au", "Au", "Au", "Au", "Au", "Zn", "Au", "Au", "Au", "Zn", "Zn", "Au", "Au", "Au", "Au", "Zn", "Au", "Au", "Zn", "Au", "Au", "Au", "Au", "Zn", "Au", "Au", "Zn", "Au", "Au", "Au", "Au", "Zn", "Au", "Au"], "cartesian_positions_angstrom": [[-8.624, 2.788, -14.876], [-11.314, 1.957, -14.942], [-8.21, 0.034, -14.48], [-10.686, 4.73, -14.109], [-1.337, 0.919, -13.986], [-2.974, 3.492, -13.904], [-4.21, 0.926, -13.91], [-6.44, 5.328, -12.364], [-7.909, 2.632, -12.334], [-10.996, 2.583, -12.336], [-12.162, 0.112, -12.143], [-1.314, 2.675, -12.148], [-9.199, 0.121, -12.126], [-4.993, 2.855, -12.245], [-2.833, -0.123, -12.091], [-7.774, 2.692, -10.174], [-6.218, 5.393, -10.187], [-12.411, 5.372, -10.21], [-4.675, 2.708, -10.299], [-9.324, 5.381, -10.195], [-1.537, 2.693, -10.214], [-10.879, 2.678, -10.164], [-3.08, 0.002, -10.206], [-6.213, 1.804, -9.681], [-7.765, 4.488, -9.658], [-9.32, 1.792, -9.643], [-3.12, 1.814, -9.703], [-10.862, 4.472, -9.646], [0.002, 1.783, -9.629], [-1.53, 4.479, -9.633], [-4.662, 4.493, -9.689], [-6.206, 1.8, -7.764], [-7.764, 4.484, -7.748], [-9.319, 1.791, -7.737], [-3.113, 1.803, -7.785], [-10.87, 4.479, -7.74], [-1.548, 4.482, -7.742], [-0.005, 1.787, -7.733], [-4.655, 4.484, -7.776], [-7.762, 2.691, -7.172], [-6.208, 0.005, -7.184], [-9.315, 5.377, -7.163], [-10.87, 2.686, -7.159], [-3.109, 0.008, -7.186], [-4.66, 2.696, -7.179], [-1.561, 2.687, -7.169], [-12.42, 5.375, -7.154], [-9.317, -0.002, -5.261], [-10.872, 2.688, -5.259], [-6.209, 5.382, -5.275], [-7.762, 2.69, -5.267], [-3.107, 5.384, -5.278], [-4.657, 2.693, -5.273], [0.0, -0.002, -5.258], [-1.558, 2.689, -5.267], [-10.869, 4.482, -4.68], [-0.002, 1.793, -4.682], [-7.761, 4.483, -4.686], [-9.315, 1.793, -4.684], [-4.659, 4.486, -4.687], [-6.21, 1.794, -4.687], [-1.556, 4.483, -4.685], [-3.109, 1.794, -4.683], [-10.871, 4.483, -2.781], [0.0, 1.793, -2.781], [-7.765, 4.483, -2.781], [-9.318, 1.793, -2.781], [-4.659, 4.483, -2.781], [-6.212, 1.793, -2.781], [-1.553, 4.483, -2.781], [-3.106, 1.793, -2.781], [-9.318, 0.0, -2.193], [-10.871, 2.69, -2.193], [-6.212, 5.38, -2.193], [-7.765, 2.69, -2.193], [-3.106, 5.38, -2.193], [-4.659, 2.69, -2.193], [0.0, 0.0, -2.193], [-1.553, 2.69, -2.193], [-9.318, 0.0, -0.294], [-10.871, 2.69, -0.294], [-6.212, 5.38, -0.294], [-7.765, 2.69, -0.294], [-3.106, 5.38, -0.294], [-4.659, 2.69, -0.294], [0.0, 0.0, -0.294], [-1.553, 2.69, -0.294], [-10.871, 4.483, 0.294], [0.0, 1.793, 0.294], [-7.765, 4.483, 0.294], [-9.318, 1.793, 0.294], [-4.659, 4.483, 0.294], [-6.212, 1.793, 0.294], [-1.553, 4.483, 0.294], [-3.106, 1.793, 0.294], [-10.871, 4.483, 2.193], [0.0, 1.793, 2.193], [-7.765, 4.483, 2.193], [-9.318, 1.793, 2.193], [-4.659, 4.483, 2.193], [-6.212, 1.793, 2.193], [-1.553, 4.483, 2.193], [-3.106, 1.793, 2.193], [-9.318, 0.0, 2.781], [-10.871, 2.69, 2.781], [-6.212, 5.38, 2.781], [-7.765, 2.69, 2.781], [-3.106, 5.38, 2.781], [-4.659, 2.69, 2.781], [0.0, 0.0, 2.781], [-1.553, 2.69, 2.781], [-9.316, 0.002, 4.686], [-10.866, 2.692, 4.69], [-6.213, 5.382, 4.693], [-7.764, 2.692, 4.694], [-3.109, 5.382, 4.689], [-4.659, 2.691, 4.684], [0.004, -0.0, 4.684], [-1.553, 2.69, 4.684], [-10.865, 4.487, 5.268], [0.002, 1.793, 5.257], [-7.768, 4.487, 5.271], [-9.315, 1.791, 5.27], [-4.662, 4.48, 5.267], [-6.208, 1.797, 5.27], [-1.551, 4.485, 5.255], [-3.109, 1.798, 5.264], [-1.55, 4.487, 7.155], [-12.42, 1.793, 7.16], [-3.108, 1.802, 7.172], [-4.663, 4.477, 7.176], [-6.202, 1.801, 7.182], [-10.863, 4.49, 7.18], [-7.773, 4.491, 7.184], [-9.314, 1.788, 7.183], [-3.105, 0.003, 7.728], [-1.545, 2.695, 7.732], [-12.426, 0.002, 7.74], [-6.212, 5.384, 7.747], [-4.652, 2.692, 7.782], [-10.871, 2.692, 7.741], [-7.762, 2.694, 7.75], [-9.319, 5.383, 7.789], [-3.106, 0.004, 9.619], [-1.527, 2.7, 9.633], [-0.014, -0.0, 9.648], [-6.213, 5.388, 9.649], [-10.873, 2.695, 9.639], [-7.761, 2.697, 9.652], [-4.642, 2.694, 9.732], [-9.322, 5.386, 9.743], [-1.568, 4.489, 10.242], [-3.056, 1.782, 10.265], [-4.65, 4.516, 10.254], [0.006, 1.788, 10.251], [-6.22, 1.792, 10.274], [-10.9, 4.477, 10.277], [-7.744, 4.479, 10.281], [-9.323, 1.827, 10.269], [-2.176, 1.292, 12.602], [-2.02, 3.967, 12.708], [-4.58, 5.125, 12.709], [-11.791, 1.39, 12.706], [-11.618, 4.087, 12.687], [-4.359, 2.524, 13.242], [-7.195, 4.326, 12.75], [-6.693, 1.637, 12.756], [-9.284, 2.557, 12.703], [-9.456, 5.414, 13.34], [-0.815, 5.452, 14.657], [-0.484, 2.806, 14.939], [-3.633, 4.011, 15.31], [-2.94, 1.366, 15.542], [-5.774, 5.922, 15.311], [-6.057, 3.189, 15.716], [-8.346, 4.474, 15.612], [-8.351, 1.799, 15.448], [-10.607, 3.13, 16.217], [-10.858, 5.804, 15.668], [-1.45, 4.402, 17.022], [-0.217, 1.718, 17.438], [-3.819, 2.789, 17.984], [-4.319, 5.56, 17.477], [-6.587, 1.74, 17.93], [-6.729, 4.414, 18.18], [-9.037, 5.844, 17.917], [-9.137, 3.058, 18.496], [-11.456, 4.7, 18.463], [-11.351, 2.052, 19.885], [-2.197, 6.045, 19.08], [-1.326, 3.257, 19.356], [-4.548, 4.746, 19.896], [-4.11, 1.982, 20.829]]}}, {"contact_face": "(110)", "contact_strains_percent": [6.2, -4.8], "area_angstrom2": 50.1, "formula": "Al54Au32N54Zn14", "electron_barrier_eV": 2.2, "hole_barrier_eV": 3.41, "interface_energy_J_per_m2": 1.59, "rough_electron_barrier_at_the_opposite_face_eV": 3.56, "k_mesh": [6, 4, 1], "largest_force_eV_per_angstrom": 0.084, "relaxation_settled": true, "thickest_mixed_layer_angstrom": 0.0, "contact_atoms": 46, "contact_atoms_over_3.6_angstrom_from_the_semiconductors": 33, "structure_from_the_learned_potential": {"lattice_angstrom": [[0.0, 5.38, 0.0], [-9.318, 0.0, 0.0], [-0.58, 1.993, 38.369]], "species": ["Au", "Zn", "Au", "Zn", "Au", "Au", "Au", "Au", "Au", "Au", "Zn", "Zn", "Zn", "N", "N", "N", "N", "N", "N", "Al", "Al", "Al", "Al", "Al", "Al", "N", "N", "N", "N", "N", "N", "Al", "Al", "Al", "Al", "Al", "Al", "N", "N", "N", "N", "N", "N", "Al", "Al", "Al", "Al", "Al", "Al", "N", "N", "N", "N", "N", "N", "Al", "Al", "Al", "Al", "Al", "Al", "N", "N", "N", "N", "N", "N", "Al", "Al", "Al", "Al", "Al", "Al", "N", "N", "N", "N", "N", "N", "Al", "Al", "Al", "Al", "Al", "Al", "N", "N", "N", "N", "N", "N", "Al", "Al", "Al", "Al", "Al", "Al", "N", "N", "N", "N", "N", "N", "Al", "Al", "Al", "Al", "Al", "Al", "N", "N", "N", "N", "N", "N", "Al", "Al", "Al", "Al", "Al", "Al", "Au", "Au", "Au", "Au", "Au", "Au", "Zn", "Zn", "Zn", "Au", "Zn", "Au", "Au", "Au", "Au", "Zn", "Au", "Au", "Zn", "Au", "Au", "Au", "Au", "Zn", "Au", "Au", "Zn", "Au", "Au", "Au", "Au", "Zn", "Au"], "cartesian_positions_angstrom": [[-5.715, 0.094, -15.143], [-3.863, 3.742, -14.666], [-8.171, 4.457, -14.595], [-6.211, 2.627, -14.331], [-3.227, 1.236, -14.354], [-0.351, 1.735, -14.129], [-1.523, 4.446, -13.893], [-6.153, 0.031, -12.44], [-4.566, 2.706, -12.357], [-7.867, 2.855, -12.324], [-9.005, 0.092, -12.184], [-3.322, 5.287, -12.151], [-1.666, 2.608, -12.134], [-6.209, 0.001, -10.24], [-9.31, -0.002, -10.256], [-3.111, 5.371, -10.227], [-1.565, 2.672, -10.219], [-4.648, 2.69, -10.179], [-7.772, 2.686, -10.169], [-6.209, 1.788, -9.689], [-1.547, 4.48, -9.681], [-4.668, 4.481, -9.657], [-7.756, 4.487, -9.665], [-0.003, 1.783, -9.655], [-3.113, 1.779, -9.64], [-1.549, 4.481, -7.78], [-6.211, 1.789, -7.771], [-4.661, 4.484, -7.758], [-7.764, 4.488, -7.764], [-0.006, 1.788, -7.761], [-3.104, 1.787, -7.751], [-7.763, 2.688, -7.183], [-4.663, 2.687, -7.176], [-6.213, 0.003, -7.17], [-0.0, -0.003, -7.171], [-1.553, 2.69, -7.172], [-3.104, 5.373, -7.171], [-6.212, 5.378, -5.27], [-7.764, 2.689, -5.277], [-3.104, 5.376, -5.271], [-4.66, 2.688, -5.273], [-0.002, -0.002, -5.272], [-1.553, 2.689, -5.272], [-7.766, 4.481, -4.684], [0.001, 1.793, -4.684], [-4.659, 4.481, -4.683], [-6.213, 1.792, -4.684], [-1.552, 4.481, -4.68], [-3.107, 1.792, -4.684], [-7.765, 4.483, -2.781], [0.0, 1.793, -2.781], [-4.659, 4.483, -2.781], [-6.212, 1.793, -2.781], [-1.553, 4.483, -2.781], [-3.106, 1.793, -2.781], [-6.212, 5.38, -2.193], [-7.765, 2.69, -2.193], [-3.106, 5.38, -2.193], [-4.659, 2.69, -2.193], [0.0, 0.0, -2.193], [-1.553, 2.69, -2.193], [-6.212, 5.38, -0.294], [-7.765, 2.69, -0.294], [-3.106, 5.38, -0.294], [-4.659, 2.69, -0.294], [0.0, 0.0, -0.294], [-1.553, 2.69, -0.294], [-7.765, 4.483, 0.294], [0.0, 1.793, 0.294], [-4.659, 4.483, 0.294], [-6.212, 1.793, 0.294], [-1.553, 4.483, 0.294], [-3.106, 1.793, 0.294], [-7.765, 4.483, 2.193], [0.0, 1.793, 2.193], [-4.659, 4.483, 2.193], [-6.212, 1.793, 2.193], [-1.553, 4.483, 2.193], [-3.106, 1.793, 2.193], [-6.212, 5.38, 2.781], [-7.765, 2.69, 2.781], [-3.106, 5.38, 2.781], [-4.659, 2.69, 2.781], [0.0, 0.0, 2.781], [-1.553, 2.69, 2.781], [-6.21, 5.381, 4.692], [-7.758, 2.692, 4.695], [-3.115, 5.38, 4.693], [-4.663, 2.691, 4.693], [0.004, -0.002, 4.688], [-1.554, 2.69, 4.689], [-7.758, 4.486, 5.262], [0.004, 1.794, 5.249], [-4.668, 4.48, 5.27], [-6.208, 1.79, 5.27], [-1.556, 4.488, 5.246], [-3.112, 1.796, 5.256], [-1.557, 4.492, 7.156], [-9.311, 1.796, 7.162], [-3.111, 1.798, 7.174], [-7.756, 4.488, 7.186], [-4.675, 4.479, 7.201], [-6.201, 1.787, 7.2], [-1.549, 2.699, 7.695], [-3.112, 0.002, 7.717], [-0.003, 0.002, 7.712], [-7.759, 2.691, 7.726], [-4.655, 2.687, 7.762], [-6.217, 0.004, 7.78], [-1.53, 2.705, 9.608], [-3.125, 0.003, 9.636], [-0.015, 0.002, 9.635], [-7.76, 2.694, 9.647], [-4.638, 2.675, 9.727], [-6.23, 0.005, 9.771], [0.003, 1.795, 10.198], [-1.569, 4.492, 10.235], [-3.05, 1.793, 10.237], [-7.81, 4.469, 10.262], [-4.65, 4.482, 10.285], [-6.225, 1.826, 10.302], [-2.166, 0.526, 12.502], [-2.176, 3.18, 12.538], [-8.807, 4.244, 12.675], [-8.941, 1.558, 12.732], [-6.38, 2.639, 12.78], [-4.525, 4.577, 12.879], [-6.747, 0.183, 13.496], [-4.126, 1.769, 13.846], [-1.55, 4.609, 14.709], [-1.663, 1.922, 15.119], [-8.278, 2.889, 15.276], [-8.54, 0.208, 15.498], [-5.892, 4.187, 15.673], [-5.919, 1.514, 15.776], [-3.362, 0.085, 16.457], [-3.661, 2.837, 16.633], [-0.946, 3.787, 17.077], [-0.738, 1.105, 17.754], [-7.313, 0.156, 17.972], [-7.62, 2.827, 17.963], [-5.032, 4.201, 18.57], [-5.028, 1.509, 18.601], [-2.412, 2.837, 19.294], [-2.712, 0.143, 19.308], [0.077, 4.551, 19.6], [-9.027, 1.854, 20.358], [-6.418, 2.917, 20.576], [-6.692, 0.246, 20.827], [-4.12, 4.29, 21.361], [-4.062, 1.596, 21.388], [-1.477, 0.112, 21.808], [-1.747, 2.796, 21.932], [-8.366, 3.814, 22.2]]}, "structure_relaxed_in_r2scan": {"lattice_angstrom": [[0.0, 5.38, 0.0], [-9.318, 0.0, 0.0], [-0.583, 1.988, 38.296]], "species": ["Au", "Zn", "Au", "Zn", "Au", "Au", "Au", "Au", "Au", "Au", "Zn", "Zn", "Zn", "N", "N", "N", "N", "N", "N", "Al", "Al", "Al", "Al", "Al", "Al", "N", "N", "N", "N", "N", "N", "Al", "Al", "Al", "Al", "Al", "Al", "N", "N", "N", "N", "N", "N", "Al", "Al", "Al", "Al", "Al", "Al", "N", "N", "N", "N", "N", "N", "Al", "Al", "Al", "Al", "Al", "Al", "N", "N", "N", "N", "N", "N", "Al", "Al", "Al", "Al", "Al", "Al", "N", "N", "N", "N", "N", "N", "Al", "Al", "Al", "Al", "Al", "Al", "N", "N", "N", "N", "N", "N", "Al", "Al", "Al", "Al", "Al", "Al", "N", "N", "N", "N", "N", "N", "Al", "Al", "Al", "Al", "Al", "Al", "N", "N", "N", "N", "N", "N", "Al", "Al", "Al", "Al", "Al", "Al", "Au", "Au", "Au", "Au", "Au", "Au", "Zn", "Zn", "Zn", "Au", "Zn", "Au", "Au", "Au", "Au", "Zn", "Au", "Au", "Zn", "Au", "Au", "Au", "Au", "Zn", "Au", "Au", "Zn", "Au", "Au", "Au", "Au", "Zn", "Au"], "cartesian_positions_angstrom": [[-5.685, 0.088, -15.168], [-3.774, 3.774, -14.626], [-8.12, 4.484, -14.507], [-6.14, 2.667, -14.399], [-3.253, 1.227, -14.285], [-0.391, 1.783, -14.086], [-1.452, 4.514, -13.794], [-6.162, 0.02, -12.436], [-4.61, 2.756, -12.336], [-7.8, 2.783, -12.318], [-8.933, 0.142, -12.151], [-3.352, 5.256, -12.122], [-1.786, 2.608, -12.131], [-6.205, 0.005, -10.221], [-9.304, 0.001, -10.24], [-3.113, 5.374, -10.21], [-1.571, 2.671, -10.217], [-4.652, 2.695, -10.165], [-7.77, 2.688, -10.158], [-6.21, 1.789, -9.676], [-1.544, 4.48, -9.686], [-4.671, 4.482, -9.643], [-7.752, 4.487, -9.66], [-0.006, 1.788, -9.659], [-3.117, 1.784, -9.633], [-1.549, 4.482, -7.772], [-6.212, 1.79, -7.755], [-4.661, 4.484, -7.741], [-7.762, 4.488, -7.752], [-0.006, 1.792, -7.754], [-3.106, 1.788, -7.738], [-7.764, 2.689, -7.18], [-4.663, 2.687, -7.169], [-6.212, 0.004, -7.164], [-0.0, -0.001, -7.173], [-1.553, 2.691, -7.17], [-3.102, 5.374, -7.168], [-6.212, 5.38, -5.262], [-7.765, 2.69, -5.272], [-3.103, 5.377, -5.266], [-4.66, 2.689, -5.265], [-0.001, -0.0, -5.269], [-1.553, 2.692, -5.267], [-7.766, 4.482, -4.685], [0.0, 1.794, -4.686], [-4.659, 4.482, -4.684], [-6.213, 1.794, -4.684], [-1.552, 4.483, -4.682], [-3.106, 1.793, -4.686], [-7.765, 4.483, -2.781], [0.0, 1.793, -2.781], [-4.659, 4.483, -2.781], [-6.212, 1.793, -2.781], [-1.553, 4.483, -2.781], [-3.106, 1.793, -2.781], [-6.212, 5.38, -2.193], [-7.765, 2.69, -2.193], [-3.106, 5.38, -2.193], [-4.659, 2.69, -2.193], [0.0, 0.0, -2.193], [-1.553, 2.69, -2.193], [-6.212, 5.38, -0.294], [-7.765, 2.69, -0.294], [-3.106, 5.38, -0.294], [-4.659, 2.69, -0.294], [0.0, 0.0, -0.294], [-1.553, 2.69, -0.294], [-7.765, 4.483, 0.294], [0.0, 1.793, 0.294], [-4.659, 4.483, 0.294], [-6.212, 1.793, 0.294], [-1.553, 4.483, 0.294], [-3.106, 1.793, 0.294], [-7.765, 4.483, 2.193], [0.0, 1.793, 2.193], [-4.659, 4.483, 2.193], [-6.212, 1.793, 2.193], [-1.553, 4.483, 2.193], [-3.106, 1.793, 2.193], [-6.212, 5.38, 2.781], [-7.765, 2.69, 2.781], [-3.106, 5.38, 2.781], [-4.659, 2.69, 2.781], [0.0, 0.0, 2.781], [-1.553, 2.69, 2.781], [-6.212, 5.384, 4.689], [-7.758, 2.694, 4.69], [-3.115, 5.382, 4.689], [-4.664, 2.694, 4.689], [0.003, 0.0, 4.684], [-1.554, 2.69, 4.684], [-7.759, 4.488, 5.27], [0.005, 1.796, 5.253], [-4.669, 4.482, 5.277], [-6.208, 1.792, 5.279], [-1.556, 4.488, 5.25], [-3.112, 1.798, 5.261], [-1.56, 4.496, 7.147], [-9.31, 1.8, 7.152], [-3.111, 1.802, 7.166], [-7.759, 4.491, 7.182], [-4.678, 4.48, 7.195], [-6.204, 1.789, 7.198], [-1.547, 2.702, 7.71], [-3.116, 0.006, 7.73], [-0.007, 0.008, 7.728], [-7.763, 2.694, 7.748], [-4.653, 2.688, 7.784], [-6.219, 0.005, 7.803], [-1.526, 2.712, 9.598], [-3.136, 0.004, 9.625], [-0.018, 0.013, 9.628], [-7.764, 2.697, 9.649], [-4.635, 2.681, 9.72], [-6.235, 0.01, 9.764], [-0.005, 1.8, 10.234], [-1.573, 4.501, 10.236], [-3.041, 1.795, 10.26], [-7.818, 4.474, 10.274], [-4.654, 4.485, 10.296], [-6.223, 1.834, 10.32], [-2.128, 0.541, 12.494], [-2.149, 3.186, 12.536], [-8.78, 4.248, 12.661], [-8.912, 1.566, 12.753], [-6.328, 2.633, 12.749], [-4.508, 4.621, 12.859], [-6.738, 0.198, 13.488], [-4.107, 1.763, 13.881], [-1.663, 4.574, 14.729], [-1.681, 1.871, 15.147], [-8.283, 2.836, 15.314], [-8.546, 0.134, 15.452], [-5.821, 4.18, 15.616], [-5.943, 1.502, 15.777], [-3.349, 0.098, 16.598], [-3.679, 2.825, 16.619], [-0.913, 3.784, 17.051], [-0.694, 1.101, 17.754], [-7.365, 0.126, 17.939], [-7.626, 2.825, 17.985], [-5.069, 4.177, 18.556], [-5.106, 1.479, 18.612], [-2.465, 2.821, 19.198], [-2.704, 0.139, 19.316], [-0.02, 4.513, 19.605], [-8.995, 1.822, 20.341], [-6.41, 2.917, 20.565], [-6.674, 0.202, 20.784], [-4.063, 4.286, 21.362], [-4.002, 1.597, 21.345], [-1.443, 0.164, 21.852], [-1.689, 2.849, 21.826], [-8.376, 3.817, 22.174]]}}, {"contact_face": "(001)", "contact_strains_percent": [-5.1, -6.5], "area_angstrom2": 41.8, "formula": "Al45Au33N45Zn13", "electron_barrier_eV": 2.5, "hole_barrier_eV": 3.11, "interface_energy_J_per_m2": 1.41, "rough_electron_barrier_at_the_opposite_face_eV": 3.38, "k_mesh": [6, 4, 1], "largest_force_eV_per_angstrom": 0.097, "relaxation_settled": true, "thickest_mixed_layer_angstrom": 0.0, "contact_atoms": 46, "contact_atoms_over_3.6_angstrom_from_the_semiconductors": 36, "structure_from_the_learned_potential": {"lattice_angstrom": [[0.0, 5.38, 0.0], [-7.765, -2.69, 0.0], [0.706, 0.7, 41.901]], "species": ["Zn", "Zn", "Au", "Au", "Au", "Au", "Au", "Au", "Zn", "Zn", "Zn", "N", "N", "N", "N", "N", "Al", "Al", "Al", "Al", "Al", "N", "N", "N", "N", "N", "Al", "Al", "Al", "Al", "Al", "N", "N", "N", "N", "N", "Al", "Al", "Al", "Al", "Al", "N", "N", "N", "N", "N", "Al", "Al", "Al", "Al", "Al", "N", "N", "N", "N", "N", "Al", "Al", "Al", "Al", "Al", "N", "N", "N", "N", "N", "Al", "Al", "Al", "Al", "Al", "N", "N", "N", "N", "N", "Al", "Al", "Al", "Al", "Al", "N", "N", "N", "N", "N", "Al", "Al", "Al", "Al", "Al", "N", "N", "N", "N", "N", "Al", "Al", "Al", "Al", "Al", "Au", "Au", "Au", "Au", "Au", "Zn", "Zn", "Au", "Au", "Au", "Au", "Zn", "Zn", "Au", "Au", "Au", "Au", "Au", "Au", "Zn", "Zn", "Au", "Au", "Au", "Au", "Au", "Au", "Zn", "Zn", "Au", "Au", "Au", "Au", "Au", "Au"], "cartesian_positions_angstrom": [[-0.682, 4.861, -14.888], [-5.35, -0.756, -14.713], [-0.313, 2.15, -14.512], [-5.8, 1.958, -14.367], [-3.063, 3.534, -13.967], [-3.119, 0.881, -14.412], [-0.106, 0.091, -12.427], [-6.22, 0.042, -12.37], [-1.317, 2.685, -12.184], [-4.818, 2.712, -12.169], [-3.083, -0.092, -12.106], [-1.55, 2.686, -10.252], [-4.66, 2.689, -10.247], [-0.011, -0.005, -10.213], [-6.206, -0.009, -10.186], [-3.107, -0.004, -10.209], [-6.219, 1.791, -9.672], [-7.765, -0.906, -9.663], [-3.104, 1.797, -9.67], [-1.545, 4.474, -9.656], [-4.664, -0.904, -9.648], [-6.21, 1.796, -7.767], [-0.005, 1.792, -7.762], [-3.105, 1.794, -7.774], [-1.554, 4.478, -7.763], [-4.656, -0.902, -7.759], [-6.214, -0.0, -7.176], [-7.764, -2.691, -7.173], [-3.105, -0.0, -7.172], [-4.659, 2.686, -7.169], [-1.554, 2.688, -7.168], [-6.212, -0.001, -5.274], [-3.105, 0.0, -5.274], [-4.658, 2.687, -5.272], [-0.0, -0.002, -5.273], [-1.555, 2.688, -5.271], [-0.0, 1.792, -4.682], [-4.659, -0.897, -4.683], [-6.212, 1.791, -4.682], [-1.553, 4.482, -4.682], [-3.106, 1.791, -4.679], [0.0, 1.793, -2.781], [-4.659, -0.897, -2.781], [-6.212, 1.793, -2.781], [-1.553, 4.483, -2.781], [-3.106, 1.793, -2.781], [-6.212, 0.0, -2.193], [-3.106, 0.0, -2.193], [-4.659, 2.69, -2.193], [0.0, 0.0, -2.193], [-1.553, 2.69, -2.193], [-6.212, 0.0, -0.294], [-3.106, 0.0, -0.294], [-4.659, 2.69, -0.294], [0.0, 0.0, -0.294], [-1.553, 2.69, -0.294], [0.0, 1.793, 0.294], [-4.659, -0.897, 0.294], [-6.212, 1.793, 0.294], [-1.553, 4.483, 0.294], [-3.106, 1.793, 0.294], [0.0, 1.793, 2.193], [-4.659, -0.897, 2.193], [-6.212, 1.793, 2.193], [-1.553, 4.483, 2.193], [-3.106, 1.793, 2.193], [-6.212, 0.0, 2.781], [-3.106, 0.0, 2.781], [-4.659, 2.69, 2.781], [0.0, 0.0, 2.781], [-1.553, 2.69, 2.781], [-6.213, -0.001, 4.692], [-3.103, -0.001, 4.688], [-4.659, 2.688, 4.691], [-0.003, -0.0, 4.688], [-1.552, 2.693, 4.691], [-0.003, 1.79, 5.263], [-4.656, -0.895, 5.257], [-6.216, 1.794, 5.26], [-1.552, 4.485, 5.269], [-3.102, 1.792, 5.259], [-3.098, 1.792, 7.172], [-6.219, 1.796, 7.177], [-0.006, 1.786, 7.182], [-4.654, -0.892, 7.172], [-1.551, 4.488, 7.194], [-4.653, 2.688, 7.713], [-6.216, -0.003, 7.718], [-1.553, 2.694, 7.745], [-3.107, 0.006, 7.748], [0.001, 0.001, 7.763], [-4.645, 2.683, 9.622], [-6.224, -0.009, 9.633], [-1.55, 2.702, 9.669], [-3.126, 0.01, 9.691], [-7.749, 2.686, 9.728], [-4.681, -0.913, 10.208], [-6.176, 1.774, 10.219], [-0.006, 1.809, 10.282], [-3.103, 1.811, 10.285], [-1.571, 4.492, 10.297], [-1.666, 0.433, 12.586], [-2.845, 3.077, 12.615], [-5.291, 1.442, 12.646], [-0.089, 2.786, 12.725], [-5.425, -1.251, 12.663], [-7.273, 2.608, 14.024], [-3.606, -0.103, 14.268], [-1.48, 3.943, 15.152], [-5.483, 1.197, 15.553], [-5.5, -1.501, 15.558], [-1.587, 1.317, 15.445], [-7.392, -0.208, 16.962], [-3.55, 2.466, 16.99], [-3.336, -0.222, 17.144], [-7.579, 2.498, 17.13], [-1.549, 3.381, 18.461], [-5.512, -1.522, 18.582], [-5.499, 1.163, 18.576], [-1.523, 0.714, 19.184], [-3.832, -0.188, 20.215], [-7.049, 2.485, 20.402], [-3.543, 2.499, 20.207], [-7.385, -0.19, 20.38], [-1.67, 4.228, 21.473], [-5.26, 1.152, 22.069], [-5.327, -1.531, 22.033], [-1.749, 1.564, 22.135], [-7.32, -0.129, 23.347], [-3.604, 2.473, 23.883], [-3.362, -0.324, 23.715], [-7.509, 2.478, 23.242], [-1.304, 3.984, 25.315], [-5.742, -1.434, 25.12], [-5.639, 1.248, 25.105], [-1.36, 1.332, 24.966]]}, "structure_relaxed_in_r2scan": {"lattice_angstrom": [[0.0, 5.38, 0.0], [-7.765, -2.69, 0.0], [0.957, 0.497, 41.755]], "species": ["Zn", "Zn", "Au", "Au", "Au", "Au", "Au", "Au", "Zn", "Zn", "Zn", "N", "N", "N", "N", "N", "Al", "Al", "Al", "Al", "Al", "N", "N", "N", "N", "N", "Al", "Al", "Al", "Al", "Al", "N", "N", "N", "N", "N", "Al", "Al", "Al", "Al", "Al", "N", "N", "N", "N", "N", "Al", "Al", "Al", "Al", "Al", "N", "N", "N", "N", "N", "Al", "Al", "Al", "Al", "Al", "N", "N", "N", "N", "N", "Al", "Al", "Al", "Al", "Al", "N", "N", "N", "N", "N", "Al", "Al", "Al", "Al", "Al", "N", "N", "N", "N", "N", "Al", "Al", "Al", "Al", "Al", "N", "N", "N", "N", "N", "Al", "Al", "Al", "Al", "Al", "Au", "Au", "Au", "Au", "Au", "Zn", "Zn", "Au", "Au", "Au", "Au", "Zn", "Zn", "Au", "Au", "Au", "Au", "Au", "Au", "Zn", "Zn", "Au", "Au", "Au", "Au", "Au", "Au", "Zn", "Zn", "Au", "Au", "Au", "Au", "Au", "Au"], "cartesian_positions_angstrom": [[-0.741, 4.748, -14.801], [-5.408, -0.629, -14.822], [-0.426, 2.033, -14.46], [-5.855, 2.086, -14.375], [-3.13, 3.585, -13.957], [-3.24, 0.932, -14.295], [-0.123, 0.088, -12.383], [-6.266, 0.057, -12.404], [-1.313, 2.718, -12.174], [-4.81, 2.649, -12.166], [-2.924, -0.124, -12.066], [-1.542, 2.689, -10.24], [-4.65, 2.684, -10.247], [0.0, -0.009, -10.183], [-6.198, -0.008, -10.205], [-3.091, -0.008, -10.181], [-6.209, 1.783, -9.674], [-7.751, -0.906, -9.667], [-3.094, 1.798, -9.668], [-1.531, 4.471, -9.634], [-4.66, -0.904, -9.665], [-6.202, 1.79, -7.761], [0.004, 1.792, -7.756], [-3.1, 1.794, -7.765], [-1.547, 4.474, -7.74], [-4.654, -0.904, -7.76], [-6.206, -0.003, -7.175], [-7.755, -2.693, -7.173], [-3.103, -0.003, -7.174], [-4.653, 2.686, -7.17], [-1.547, 2.683, -7.163], [-6.208, -0.002, -5.271], [-3.104, -0.001, -5.271], [-4.655, 2.688, -5.269], [0.005, -0.002, -5.269], [-1.55, 2.686, -5.265], [0.004, 1.791, -4.682], [-4.656, -0.898, -4.683], [-6.209, 1.791, -4.683], [-1.55, 4.482, -4.684], [-3.104, 1.791, -4.68], [0.0, 1.793, -2.781], [-4.659, -0.897, -2.781], [-6.212, 1.793, -2.781], [-1.553, 4.483, -2.781], [-3.106, 1.793, -2.781], [-6.212, 0.0, -2.193], [-3.106, 0.0, -2.193], [-4.659, 2.69, -2.193], [0.0, 0.0, -2.193], [-1.553, 2.69, -2.193], [-6.212, 0.0, -0.294], [-3.106, 0.0, -0.294], [-4.659, 2.69, -0.294], [0.0, 0.0, -0.294], [-1.553, 2.69, -0.294], [0.0, 1.793, 0.294], [-4.659, -0.897, 0.294], [-6.212, 1.793, 0.294], [-1.553, 4.483, 0.294], [-3.106, 1.793, 0.294], [0.0, 1.793, 2.193], [-4.659, -0.897, 2.193], [-6.212, 1.793, 2.193], [-1.553, 4.483, 2.193], [-3.106, 1.793, 2.193], [-6.212, 0.0, 2.781], [-3.106, 0.0, 2.781], [-4.659, 2.69, 2.781], [0.0, 0.0, 2.781], [-1.553, 2.69, 2.781], [-6.212, 0.001, 4.687], [-3.105, 0.002, 4.684], [-4.657, 2.691, 4.688], [-0.004, 0.001, 4.684], [-1.556, 2.695, 4.688], [-0.004, 1.794, 5.264], [-4.655, -0.893, 5.267], [-6.215, 1.797, 5.263], [-1.556, 4.488, 5.276], [-3.104, 1.791, 5.272], [-3.101, 1.787, 7.181], [-6.216, 1.8, 7.167], [-0.008, 1.795, 7.165], [-4.654, -0.89, 7.174], [-1.558, 4.493, 7.19], [-4.655, 2.691, 7.736], [-6.221, 0.001, 7.732], [-1.553, 2.697, 7.761], [-3.111, 0.002, 7.789], [0.0, 0.01, 7.763], [-4.65, 2.69, 9.632], [-6.233, 0.004, 9.625], [-1.557, 2.709, 9.666], [-3.132, -0.0, 9.736], [-7.748, 2.705, 9.68], [-4.712, -0.911, 10.253], [-6.194, 1.791, 10.231], [-0.007, 1.813, 10.306], [-3.104, 1.82, 10.288], [-1.536, 4.501, 10.315], [-1.349, 0.395, 12.603], [-3.128, 2.669, 12.734], [-5.587, 1.377, 12.674], [-0.393, 3.067, 12.62], [-5.744, -1.323, 12.616], [-7.263, 2.512, 14.426], [-3.665, -0.152, 13.732], [-1.831, 3.975, 15.213], [-5.142, 1.229, 15.563], [-5.291, -1.444, 15.524], [-1.936, 1.33, 15.314], [-7.469, -0.018, 16.39], [-3.445, 2.622, 17.153], [-3.239, -0.073, 17.493], [-7.83, 2.772, 17.028], [-1.26, 3.365, 18.514], [-5.639, -1.483, 18.394], [-5.841, 1.186, 18.382], [-1.357, 0.736, 19.506], [-3.992, -0.157, 20.051], [-6.741, 2.599, 20.411], [-3.602, 2.484, 19.932], [-7.266, -0.063, 20.596], [-2.002, 4.205, 21.534], [-4.927, 1.213, 22.171], [-5.062, -1.477, 22.116], [-1.991, 1.564, 22.24], [-7.324, -0.205, 23.185], [-3.466, 2.458, 24.383], [-3.36, -0.298, 24.156], [-7.497, 2.42, 22.873], [-1.083, 3.79, 25.145], [-5.809, -1.514, 25.0], [-5.799, 1.189, 25.006], [-1.085, 1.132, 24.961]]}}], "notes_on_the_results": {"notes": ["the search could add or remove atoms at the chemical potentials given, as if from a reservoir, and the interface energy includes what that gained; had the two crystals been their only source, with pure elements left over, the same cells would give 1.64 J/m², or less if those elements reacted in turn"]}, "run_times": ["structure search with the learned potential PET-MAD, 3 runs (136 to 193 atoms): 600 to 1,004 s each on 16 vCPUs (AMD EPYC).", "r²SCAN relaxation in our DFT code, 3 runs (136 to 193 atoms): 476 to 1,633 s each on 16 vCPUs (Intel Xeon).", "r²SCAN single point in our DFT code (193 atoms): 1,128 s on 16 vCPUs (Intel Xeon).", "r²SCAN single point in our DFT code, 2 runs (136 to 154 atoms): 265 to 876 s each on 16 vCPUs (Intel Xeon)."]}